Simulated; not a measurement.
{"film": "amorphous In–Ga–Zn oxide (In:Ga:Zn = 5:1:6)", "defect": "one added H", "method": "Plane-wave PAW DFT in VASP 6.6.1, with the potentials In_d, Ga_d_GW, Zn, O and H, at 450 eV, in a periodic amorphous cell of about 72 metal atoms, made self-consistent at the one k-point (¼, ¼, ¼). Each run begins with a rough one in PBEsol, which in a charged cell gives a BRMIX warning, as it starts from neutral atoms. Every run is a single point at a structure that r²SCAN relaxed in our DFT code, in a cell that a learned potential had quenched. A defect's structure is a minimum from a search about one site. It needn't be the lowest there, nor its charge the stable one. The cell has one defect for about 100 O, and a uniform background cancels any charge. Its O are matched to the perfect film's by the least movement, which also names any vacant site, and a distance from the defect is from the nearest of that site and its H. r²SCAN and LAK are meta-GGAs, and HSE06 is a screened hybrid. A quadrupole coupling, as NMR sees it, is C_Q = eQV_zz/h, where V_zz is the largest principal value in size of the electric field gradient at the nucleus, with the atoms at rest and no spin. η is that tensor's asymmetry, from 0 to 1, and near 1 the sign of C_Q means little. Q is 2.85783 for ²H, −25.58 for ¹⁷O, 772 for ¹¹⁵In, 107 for ⁷¹Ga and 122 for ⁶⁷Zn, in mb (Pyykkö, Mol. Phys. 116, 1328, 2018), the last good to 8%. The cores are frozen, so their polarisation is left out. The atoms described are any H, any hydroxyl's O, the nearest metal to any H on metal and, where electrons are trapped, the nearby metal or pair of metals whose spheres gain most s electrons in r²SCAN. Beside an H, those must also match the metals that hold the electrons in our DFT code. If that leaves no O or no metal, the most changed one is added, which is that within 4 Å whose 1s level the defect moves most, up or down. In, Ga and Zn count as bonded to O within 2.65, 2.35 and 2.5 Å, and to H within 2.45, 2.2 and 2.25, and H to O within 1.3.", "film's_making": "The film is modelled by 7 cubic, periodic and stoichiometric cells of 162 atoms, with no surface and no hydrogen of their own. A learned potential cooled each from a melt, at 10 K/ps from 1,900 to 700 K, at no pressure. 1 more of this film's cells was dropped for beginning to crystallise. r²SCAN relaxed the cells to zero pressure, though a cube keeps a shear stress of about 1 GPa, and aged them: it put a vacancy (neutral, and +2) or a proton at each O, or a hydride beside each metal atom, relaxed, undid that and relaxed again, and kept any form that was over 0.04 eV lower with no O–O or metal–metal bond. A wider search can still find lower ones. A sputtered or ALD film isn't made so, and its structure may differ.", "known_errors": "Against PySCF's r²SCAN with all electrons in 11 small molecules, the gradients at In, Ga and Zn were on average 10 to 12% too small with the usual potentials, and 2 to 4% with semicore ones, which free the next s and p shells. With either they were about 4% too small at O, and 3% too large at H. In four cells of amorphous InGaZnO₄, semicore potentials raised In's by 10%, Ga's by 9% and Zn's by 4%. No value here is corrected for that. In five defects' cells with the usual potentials, a cutoff of 600 eV or four k-points moved an element's in r²SCAN by under 1% on average. No larger cell was tried, and no second code has repeated a film.", "lab_check": "Against seven measured couplings of Zn, Ga and O in crystalline oxides and hydroxides, r²SCAN's median miss was 20%, which misses our bar of 15%, LAK's 20% and HSE06's 18%. r²SCAN's were 20 to 26% too small at three Ga, 43% at the one Zn, and up to 17% too large at three O. With semicore potentials, which we tried afterwards, its median miss was 18%. We found none at In or H, or in a film.", "series": "Quadrupole couplings: added H atoms in amorphous In–Ga–Zn oxide (In:Ga:Zn = 5:1:6)", "cell": {"name": "cell 5, site 148", "atoms_with_no_defect": "In30 Ga6 Zn36 O90", "side_Å": 12.78, "film's_density_g/cm³": 6.14}, "charge": "+1", "hydrogen_is": "a hydroxyl", "atoms_within_4_Å_of_the_defect_or_described_below,_by_their_numbers_in_this_cell,_xyz_in_Å": "H 162: 0.00 0.00 0.00; O 111: -0.99 0.12 -0.12; O 132: 1.53 -0.19 0.35; Zn 70: -1.82 -1.00 1.25; Zn 63: -1.38 -0.68 -1.90; In 19: -1.10 2.30 -0.21; O 135: 0.50 -0.31 -2.56; Ga 34: 1.43 -1.01 2.01; O 143: -0.26 -1.79 2.20; In 22: 2.13 -1.45 -1.26; O 148: 0.62 2.70 0.82; In 26: 2.44 1.70 0.40; O 107: -1.24 2.08 -2.20; O 102: 1.27 -3.10 -0.03; O 122: 1.53 0.27 3.31; O 98: -2.79 0.17 2.37; O 152: 2.46 2.22 -1.68; O 79: -1.51 -2.68 -2.09; O 159: -3.04 -2.23 0.52; Zn 38: 0.94 2.16 3.13; In 1: 0.18 1.54 -3.64", "about_this_form": ["A wider search in r²SCAN has since found a lower form at this site and charge."], "nuclei": [{"nucleus": "²H of atom 162", "is": "a hydroxyl's H", "neighbours_(and_how_many_O_each_metal_has)": "nearest O at 1.008 and 1.58 Å; its O has Zn at 1.96 Å (4 O), Zn at 1.99 Å (4 O), In at 2.18 Å (4 O)", "C_Q_MHz": {"r²SCAN": 0.172, "LAK": 0.169, "HSE06": 0.172}, "η": {"r²SCAN": 0.04, "LAK": 0.04, "HSE06": 0.04}}, {"nucleus": "¹⁷O of atom 111", "is": "a hydroxyl's O", "neighbours_(and_how_many_O_each_metal_has)": "Zn at 1.96 Å (4 O), Zn at 1.99 Å (4 O), In at 2.18 Å (4 O); H at 1.008 Å", "from_the_defect_Å": 1.01, "in_the_perfect_film": "Zn at 1.86 Å (4 O), Zn at 1.88 Å (4 O), In at 2.03 Å (4 O)", "moved_from_there_Å": 0.63, "in_the_perfect_film_in_r²SCAN": {"C_Q_MHz": 4.17, "η": 0.57}, "C_Q_MHz": {"r²SCAN": -3.57, "LAK": -3.91, "HSE06": -3.59}, "η": {"r²SCAN": 0.61, "LAK": 0.55, "HSE06": 0.63}}, {"nucleus": "¹¹⁵In of atom 19", "is": "the most changed metal within 4 Å", "neighbours": "O at 2.00, 2.04, 2.06 and 2.18 Å; nearest metal In at 3.30 Å", "from_the_defect_Å": 2.56, "in_the_perfect_film": "O at 2.03, 2.03, 2.05 and 2.10 Å; nearest metal Zn at 3.31 Å", "moved_from_there_Å": 0.16, "in_the_perfect_film_in_r²SCAN": {"C_Q_MHz": -180, "η": 0.72}, "C_Q_MHz": {"r²SCAN": 340, "LAK": 338, "HSE06": 362}, "η": {"r²SCAN": 0.68, "LAK": 0.68, "HSE06": 0.68}}], "other_atoms_within_4_Å": {"columns": "the atom (and its neighbours), its distance from the defect in Å, C_Q in MHz in the perfect film in r²SCAN, the same here in r²SCAN, LAK and HSE06, and η here in r²SCAN", "rows": ["O 132 (In2Ga) 1.58 4.54 3.00 2.80 3.20 0.64", "Zn 70 (4 O) 2.43 -13.6 13.4 13.6 14.1 0.92", "Zn 63 (4 O) 2.45 -21.6 -15.1 -15.4 -15.5 0.69", "O 135 (In3Zn) 2.62 2.18 2.01 1.86 2.17 0.77", "Ga 34 (4 O) 2.67 6.0 7.7 7.7 8.0 0.76", "O 143 (InGaZn2) 2.85 1.69 1.98 1.88 2.06 0.82", "In 22 (6 O) 2.87 -141 -99 -98 -102 0.88", "O 148 (In2Zn2) 2.89 -2.96 3.22 2.97 3.41 0.86", "In 26 (5 O) 3.00 160 198 197 211 0.71", "O 107 (In3) 3.27 4.61 4.79 4.45 5.03 0.76", "O 102 (In2Zn2) 3.35 2.94 3.02 2.83 3.17 0.45", "O 122 (InGaZn2) 3.65 -3.07 -3.20 -2.99 -3.38 0.71", "O 98 (In2Zn) 3.66 3.07 4.30 3.91 4.57 0.47", "O 152 (InGa2) 3.71 4.35 4.40 4.07 4.62 0.37", "O 79 (InZn3) 3.72 1.09 1.36 1.29 1.44 0.72", "O 159 (InZn2) 3.80 4.82 4.84 4.43 5.08 0.23", "Zn 38 (5 O) 3.92 -23.0 -23.8 -24.2 -24.6 0.46", "In 1 (5 O) 3.96 148 137 135 144 0.33"]}, "run_times": ["r²SCAN ground state, with core levels and field gradients, in VASP, 2 runs (162 to 163 atoms): 504 to 736 s each on 16 vCPUs (AMD EPYC, Intel Xeon).", "LAK ground state, with core levels and field gradients, in VASP (163 atoms): 944 s on 16 vCPUs (AMD EPYC).", "HSE06 ground state, with core levels and field gradients, in VASP (163 atoms): 3,810 s on 16 vCPUs (AMD EPYC)."]}